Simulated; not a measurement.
{"formula": "La2CuInSe4", "space_group": "Cmcm", "property": "band gap", "method": {"name": "HSE06, without phonons or spin–orbit coupling, but for the values that name the coupling", "program": "dft", "known_error": "In our tests on 80 compounds of Cu or Ag, HSE06 missed the measured gap by 0.35 eV on average, and was usually too narrow."}, "notes": ["HSE06's band edges were sought on its k-mesh, at points where the ground state's bands lie at or near their edges, and where its own levels pointed to a narrower gap. So a place that symmetry doesn't fix is usually taken from those bands, and is only rough.", "Coordinates of k are in the reciprocal axes of the conventional cell."], "values": {"band_gap_eV": 1.36, "gap_type": "indirect", "valence_top_at": "Γ", "conduction_bottom_at": "zone-boundary point k = (0, 1, 0)", "least_direct_gap_eV": 1.55, "least_direct_gap_at": "near k = (0, 0.78, 0)", "band_gap_with_spin_orbit_eV": 1.35}, "structure": {"cell": {"a": 4.247, "b": 14.494, "c": 14.606}, "sites": [["La", "8f", 0, 0.3649, 0.0628], ["Cu", "4c", 0, 0.8403, 0.25], ["In", "4c", 0, 0.107, 0.25], ["Se", "4a", 0, 0, 0], ["Se", "4c", 0, 0.4354, 0.25], ["Se", "8f", 0, 0.2668, 0.6197]], "relaxed_in": "r²SCAN+rVV10", "starting_structure": "a calculated one from the Open Quantum Materials Database"}, "ground_state": {"method": "r²SCAN+rVV10", "program": "dft", "energy_above_hull_meV_per_atom": 115, "band_gap_eV": 0.93, "magnetic_order": "none"}, "notes_on_the_results": {"notes": ["The gap with spin–orbit coupling is HSE06's, less the 0.01 eV that the coupling takes from the gap in r²SCAN on this structure."]}, "run_times": {"this_property": ["HSE06 single point with band energies (16 atoms, 40 k-points, bands at 3 k-points): 33 s on 32 vCPUs (Intel Xeon).", "HSE06 single point (16 atoms, 40 k-points): 35 s on 32 vCPUs (Intel Xeon).", "r²SCAN single point, 2 runs (16 atoms): 14 s (24 k-points) and 23 s (96 k-points) on 4 vCPUs (Intel Xeon).", "r²SCAN single point with band energies, 2 runs (16 atoms, 80 k-points): 12 s (bands at 15 k-points) and 21 s (bands at 84 k-points) on 16 vCPUs (AMD EPYC).", "r²SCAN+SOC single point with band energies (16 atoms, 48 k-points, with a search for the band edges over many further k-points): 41 s on 16 vCPUs (AMD EPYC).", "Together these used 58 vCPU-minutes.", "Of these, the runs added for a study of the band edges with spin–orbit coupling (methods run: r²SCAN, r²SCAN+SOC) used 22 vCPU-minutes.", "A calculation may also rest on runs that weren't added for it."]}}